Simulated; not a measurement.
{"formula": "TlYBi2O6", "space_group": "R3", "property": "refractive index and optical absorption", "method": {"name": "r²SCAN by independent particles, moved to HSE06's gap, without excitons, local fields, phonons or spin–orbit coupling", "program": "dft", "known_error": "In our tests on 54 crystals with direct gaps over 1.2 eV, it missed the refractive index measured below the gap by 3% on average, while Abbe numbers were about a quarter too high, and absorption near the edge was often only half the measured."}, "notes": ["If p, d or f levels of Tl and Bi form a band edge, spin–orbit coupling mixes them, which can brighten a weak or forbidden transition, though not one that parity forbids.", "The onsets share the error of HSE06's gap. In our tests on 150 semiconductors to which it gave 1 to 4 eV, HSE06 missed the measured gap by 0.3 eV on average, and was up to about 1 eV too narrow in ionic ones.", "Coordinates of k are in the reciprocal axes of the conventional cell.", "The remaining notes are on the crystal's structure and ground state.", "The gap in r²SCAN is typically 20 to 30% too narrow, by our tests."], "caution": "Some of these results are doubtful; see the notes after them.", "structure": {"cell": {"a": 6.032, "c": 14.956}, "sites": [["Tl", "3a", 0, 0, 0], ["Y", "3a", 0, 0, 0.4964], ["Bi", "3a", 0, 0, 0.2796], ["Bi", "3a", 0, 0, 0.7843], ["O", "9b", 0.0817, 0.7067, 0.5502], ["O", "9b", 0.0872, 0.3786, 0.0504]], "relaxed_in": "r²SCAN", "starting_structure": "a calculated one from the Alexandria database"}, "values": {"refractive_index_at_long_wavelengths": 2.28, "electronic_permittivity": 5.18, "refractive_index_at_589_nm": 2.38, "refractive_index_at_589_nm_by_polarisation": {"across c": 2.42, "along c": 2.31}, "birefringence_at_long_wavelengths": 0.083, "birefringence_at_589_nm": 0.108, "abbe_number": 16, "onset_of_direct_absorption_at_1_per_μm_eV": 3.81, "onset_above_band_gap_eV": 0.18, "onset_of_direct_absorption_at_10_per_μm_eV": 3.82, "direct_absorption_at_589_nm_per_μm": 0, "efficiency_of_an_ideal_solar_cell_0.5_μm_thick_by_direct_absorption_percent": 0.2}, "ground_state": {"method": "r²SCAN", "program": "dft", "energy_above_hull_meV_per_atom": 62, "magnetic_order": "none"}, "notes_on_the_results": {"notes": ["Every transition is moved up by 0.83 eV, which makes the least direct gap 3.81 eV, as in HSE06. The band gap in HSE06 is 3.63 eV, and without phonons nothing is absorbed between the two.", "The transition across r²SCAN's least direct gap, at a point near k = (0, 0.25, 1.14), is weak: its Kane energy 2|p|²/m is 0.29 eV, as a mean over polarisations (0.38 across c and 0.10 along c). The first transition at that point whose mean Kane energy is 1 eV or more lies 1.77 eV higher. But absorption is strong just above that gap, so the transition across the least direct gap doesn't describe the edge.", "Up to 11 eV, the mean ε₂, smoothed by 0.1 eV, has peaks of 5.9 at 4.0 eV, 8.1 at 5.3 eV, 7.5 at 6.9 eV and 6.1 at 8.3 eV.", "Spin–orbit coupling, which is left out, narrows the least direct gap by 0.18 eV, and may move the onsets by as much."]}, "run_times": {"this_property": ["HSE06 single point with band energies (10 atoms, 4×4×4 k-mesh, bands at 2 k-points): 38 s on 16 vCPUs (Intel Xeon).", "r²SCAN single point with independent-particle optics (10 atoms, 5×5×5 k-mesh, 83 bands, k·p interpolation between the k-points): 40 s on 4 vCPUs (Intel Xeon).", "r²SCAN single point with independent-particle optics (10 atoms, 5×5×5 k-mesh, 1 k-point for the optics, 22 empty bands): 23 s on 4 vCPUs (Intel Xeon).", "Together these used 14 vCPU-minutes."]}}